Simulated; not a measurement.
{"formula": "Ba2BiSbO6", "space_group": "C2/m", "property": "point defect", "of": {"defect": "F on O's site", "site": ["O", "8j", 0.0294, 0.2666, 0.2999]}, "method": {"name": "r²SCAN supercell at one k-point, searched from several starting structures in PBEsol, relaxed in VASP, given its energies by single points in our DFT code, corrected for its size, and set against HSE06's band edges", "program": "VASP 6.6.1 for the supercells' structures, with our DFT code for their energies, our DFT code for the band edges and the permittivity, and pydefect 0.10.1 for the correction", "known_error": "Twenty donors' levels were 0.15 eV from measured ones on average, but the seven deeper than 0.1 eV were 0.4 off and the worst 1.4; formation energies were 0.5 eV off for Schottky and Frenkel pairs, nearly all in halides, and a like calculation of neutral oxygen vacancies was 0.8 eV off. All those tests but the oxygen vacancies' had VASP's energies for the supercells, and not our DFT code's. The cells weren't relaxed again in our DFT code, which would usually change the energies only slightly."}, "notes": ["Charges from +1 to −1 were calculated, in a supercell of 60 atoms whose images lie 10.5 Å apart. There, at one mean-value k-point, away from Γ, VASP relaxed twelve defect structures with PBEsol, and then, with r²SCAN, the best at each charge that the defect held. A relaxation stops, often at its first step in the second functional, once it is predicted to gain under 4 meV more in the first or 8 meV in the second, and that gain is counted. One that runs out of steps may have up to 50 meV left. The size correction (after Kumagai and Oba) uses a static permittivity of 28 to 32 by axis. Of two sites it is on the one that is lowest at a charge of +1, by 0.00 eV in PBEsol. Its other charges were started only there, and on another site its levels may differ.", "Only the nearest neighbours are listed, so longer bonds may be left out. In such a compound of Bi, HSE06's gap may be too wide as well as too narrow, and the levels' depths err with it. The edges' error also passes into the formation energies of charged states, and of those with a shallow or localised carrier.", "The remaining notes are on the crystal's structure and ground state.", "With spin–orbit coupling a gap in r²SCAN is usually too narrow, so it needn't be nearer the real one than the gap without."], "values": {"host_band_gap_eV": 2.81, "stable_charges": [1, -1], "transition_levels": [{"charges": "+1/-1", "above_valence_band_eV": 2.35, "below_conduction_band_eV": 0.46}], "formation_energy_with_fermi_level_at_valence_band_top_eV": {"+1": -0.56, "-1": 4.14}, "formation_energy_with_fermi_level_in_mid_gap_eV": 0.85, "growth_for_these_energies": {"favours_the_defect": "most", "chemical_potentials_from_elements_at_0_K_eV": {"F": -4.07, "O": -2.14}, "in_equilibrium_with": ["elemental Bi", "solid BaSb₂O₆ from the Materials Project", "solid BaF₂ from the Materials Project"]}}, "structure": {"cell": {"a": 10.465, "b": 6.041, "c": 6.094, "beta": 125.32}, "sites": [["Ba", "4i", 0.2489, 0, 0.7459], ["Bi", "2a", 0, 0, 0], ["Sb", "2d", 0, 0.5, 0.5], ["O", "4i", 0.2692, 0, 0.2141], ["O", "8j", 0.0294, 0.2666, 0.2999]], "relaxed_in": "r²SCAN", "starting_structure": "a measured one from the Crystallography Open Database"}, "ground_state": {"method": "r²SCAN", "program": "our DFT code", "energy_above_hull_meV_per_atom": 0, "magnetic_order": "none"}, "notes_on_the_results": {"notes": ["Aligned by the mean electrostatic potential, HSE06's valence-band top lies 0.41 eV below r²SCAN's, and its conduction-band bottom 0.14 eV above r²SCAN's, whose gap is 2.25 eV with the supercell's settings. These values leave out spin–orbit coupling, which narrows the ground state's gap by 0.26 eV. Unless it is said below, a deep level stays put while those edges move, so its depth changes by that edge's shift.", "The formation energies and levels are from single points in our DFT code with r²SCAN, at the same k-point, on the structures that VASP relaxed: the perfect cell's and the defect's at charges of +1, 0 and −1. The elements' energies are our DFT code's too, as the chemical potentials are. The structures, the spins and the orbitals that decide which states count are VASP's. So are r²SCAN's own gap and band edges above.", "The level (+1/−1) takes more than one electron at once (negative U), and there the charge 0 lies 0.46 eV higher by a hydrogen-like estimate.", "At a charge of +1, it has 1 Sb at 2.13 Å, 1 Bi at 2.51 Å and 2 Ba at 2.80 to 2.86 Å, where O had 1 Sb at 2.00 Å, 1 Bi at 2.32 Å and 2 Ba at 2.84 to 2.86 Å. At a charge of −1, it has 1 Bi at 2.30 Å, 2 Ba at 2.57 Å, 1 Sb at 2.61 Å and 1 O at 2.75 Å, where O had 1 Sb at 2.00 Å, 1 Bi at 2.32 Å and 2 Ba at 2.84 to 2.86 Å, and lies 0.9 Å off the site.", "F₂ and O₂ are taken as no richer than at 1000 K and 1 bar, and all else is at 0 K. With the Fermi level less than 0.56 eV above the valence-band top its energy is below zero, so it would form until it had pushed the Fermi level back.", "The remaining notes are on the crystal's structure and ground state.", "Without spin–orbit coupling, a wide gap in r²SCAN of an oxide of Bi is typically within about 10% of the measured edge of absorption."]}, "run_times": {"this_property": ["Our DFT code, r²SCAN single point, 5 runs: from 8 s (10 atoms, 4×4×4 k-mesh) to 51 s (60 atoms, 1 k-point, spin-polarised) on 4 vCPUs, summing to 2.3 min.", "Our DFT code, HSE06 single point with band energies (10 atoms, 4×4×4 k-mesh, bands at 3 k-points): 40 s on 16 vCPUs (AMD EPYC).", "Our DFT code, r²SCAN single point with band energies (10 atoms, 5×5×5 k-mesh, bands at 4 k-points): 10 s on 4 vCPUs (AMD EPYC).", "Our DFT code, r²SCAN DFPT Γ-point phonons, permittivity and Born charges with their ground state (10 atoms, 4×4×4 k-mesh, further k-points of its own for the field's response): 22 s on 16 vCPUs (AMD EPYC).", "pydefect, finite-size charge corrections, 14 runs: 2 to 4 s each on 4 vCPUs, summing to 31 s.", "Its runs, timed or not, include those on the perfect crystal, and any on an element, but not those behind its hull of competing phases."]}}